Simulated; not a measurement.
{"formula": "Rb2PtC2", "space_group": "P-3m1", "property": "electric field gradients and quadrupole couplings", "method": {"name": "r²SCAN", "program": "dft", "known_error": "In our tests on 74 crystals, 83 quadrupole couplings of various elements lay typically 10% from the measured ones, and within 25% four times in five, though small ones can be far off."}, "notes": ["The gradients are for atoms at rest. Vzz is the tensor's principal value of largest size. A coupling is the size of eQVzz/h, for the isotope's tabulated quadrupole moment Q (Stone, IAEA, INDC(NDS)-0833, 2021).", "Spin–orbit coupling is left out, which can move the gradients at and beside Pt. In our tests it moved some heavy elements' by next to nothing, and Bi's in Bi₂Se₃ by over half.", "The remaining notes are on the crystal's structure and ground state.", "In an intermetallic compound, boride, carbide or silicide of a transition metal, the gap in r²SCAN can be too wide as well as too narrow.", "With spin–orbit coupling a gap in r²SCAN is usually too narrow, so it needn't be nearer the real one than the gap without."], "structure": {"cell": {"a": 5.397, "c": 5.207}, "sites": [["Rb", "2d", "1/3", "2/3", 0.281], ["Pt", "1a", 0, 0, 0], ["C", "2c", 0, 0, 0.3784]], "relaxed_in": "r²SCAN", "starting_structure": "a measured one from the Crystallography Open Database"}, "values": {"sites": {"Rb": {"Vzz_1e21_V_per_m2": 6.28, "asymmetry": 0.0, "Vzz_axis": "along c", "isotope": "87Rb", "quadrupole_coupling_size_MHz": 20.3, "highest_NQR_line_MHz": 10.1}, "Pt": {"Vzz_1e21_V_per_m2": null}, "C": {"Vzz_1e21_V_per_m2": -4.59, "asymmetry": 0.0}}}, "ground_state": {"method": "r²SCAN", "program": "dft", "energy_above_hull_meV_per_atom": 0, "magnetic_order": "none"}, "notes_on_the_results": {"notes": ["In 10²¹ V/m², Vzz comes out as −89.8 (asymmetry 0.00) at Pt. That isn't given as a value, since it's what is left of large parts that cancel, on which our codes have disagreed."]}, "run_times": {"this_property": ["r²SCAN single point with electric field gradients (5 atoms, 336 k-points): 5 s on 4 vCPUs (AMD EPYC)."]}}